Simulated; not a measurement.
{"formula": "Ba4AgSn3O12", "space_group": "Im-3m", "property": "relaxed structure and formation energy", "method": {"name": "r²SCAN", "program": "dft", "known_error": "On oxides and halides in our tests, it missed measured formation enthalpies by 0.07 eV per atom and volumes by 1% on average. Its competing phases and elements may have used any of our builds. Put on one zero, their energies agreed within 0.13 meV per atom in nine of ten, but about one magnetic run in fifty ended in another state."}, "notes": ["A learned potential took the relaxation's first steps, and DFT finished it. No distortion of lower symmetry was looked for, except any that an order of spins or orbitals brings, so the crystal may be unstable against one.", "The values with spin–orbit coupling rest on a further run, with no atom moved and the spins started along c. All the others leave it out.", "The hull is built from a list of measured and predicted phases of these elements, in the same method. Most of those were relaxed by a learned potential and then loosely by DFT, which in a few left the potential's cell as it was.", "In our tests the cohesive energies of 22 transition metals missed by 0.4 eV per atom on average, and a compound carries its elements' errors in proportion.", "A label such as O1 counts that element's sites, in the structure's order.", "Our list of phases has no other structure of this formula, so none was compared.", "Without a U, r²SCAN can turn an insulating oxide or halide with moments into a metal.", "r²SCAN can give a metal moments that are too large, or that the real one lacks, and can choose the wrong order."], "caution": "Some of these results are doubtful; see the notes after them.", "values": {"formation_energy_eV_per_atom": -2.107, "energy_above_hull_meV_per_atom": 84, "cohesive_energy_eV_per_atom": 4.85, "band_gap_eV": 0.0, "states_at_fermi_level_per_eV_per_atom": 0.06, "unenhanced_sommerfeld_coefficient_mJ_per_K2_per_mol_of_atoms": 0.14, "density_g_per_cm3": 7.07, "volume_Å3_per_atom": 14.16, "magnetic_order": "antiferromagnetic", "kind_of_order_is_decided_in_this_method": true, "net_moment_μB_per_formula_unit": 0.0, "formation_energy_with_spin_orbit_eV_per_atom": -2.105, "band_gap_with_spin_orbit_eV": 0.0, "states_at_fermi_level_with_spin_orbit_per_eV_per_atom": 0.06, "dimensions_of_bonding": 3, "is_polar": false, "nearest_neighbours_Å": {"Sn–O": 2.04, "Ag–O": 2.1, "Ba–O": 2.93}, "neighbours": {"Ag": "6 O at 2.10 Å [AgO₆ octahedron]", "Ba": "12 O at 2.93 Å [BaO₁₂ cuboctahedron]", "Sn": "6 O (2 at 2.04 and 4 at 2.07 Å) [SnO₆ octahedron]", "O1": "2 Sn at 2.07 Å (180° apart) and 4 Ba at 2.93 Å", "O2": "1 Sn at 2.04 Å, 1 Ag at 2.10 Å (Sn–O–Ag 180°) and 4 Ba at 2.93 Å"}, "shortest_distances_of_other_pairs_Å": {"Ag–Ba": 3.58, "Ba–Sn": 3.58}, "lowest_mixture_of_other_formulas": [{"formula": "BaSnO3", "space_group": "Pm-3m", "share_of_atoms": 0.75, "formation_energy_eV_per_atom": -2.463, "structure_is_from": "the Materials Project"}, {"formula": "BaAg2O4", "space_group": "I4_1/a", "share_of_atoms": 0.175, "formation_energy_eV_per_atom": -1.074, "structure_is_by_analogy": true}, {"formula": "BaO2", "space_group": "I4/mmm", "share_of_atoms": 0.075, "formation_energy_eV_per_atom": -2.087, "structure_is_from": "the Materials Project"}], "energy_above_that_mixture_meV_per_atom": 84}, "structure": {"cell": {"a": 8.275}, "sites": [["Ag", "2a", 0, 0, 0], ["Ba", "8c", 0.25, 0.25, 0.25], ["Sn", "6b", 0, 0.5, 0.5], ["O", "12d", 0.25, 0, 0.5], ["O", "12e", 0.2534, 0, 0]], "relaxed_in": "r²SCAN", "before_relaxation": {"source": "a calculated one from the Alexandria database", "space_group": "Im-3m", "cell": {"a": 8.4}, "sites": [["Ag", "2a", 0, 0, 0], ["Ba", "8c", 0.25, 0.25, 0.25], ["Sn", "6b", 0, 0.5, 0.5], ["O", "12d", 0.25, 0, 0.5], ["O", "12e", 0.2551, 0, 0]]}}, "notes_on_the_results": {"notes": ["The states at the Fermi level are averaged over about 0.1 eV. Its bands overlap so little that this average may be what gives it most of them, so they and the Sommerfeld coefficient are only rough.", "Through its 6 O, Ag shares faces with 8 Ba, and corners with 6 Sn. Through its 12 O, Ba shares faces with 2 Ag, 6 Ba and 6 Sn, and corners with 12 Ba. Through its 6 O, Sn shares faces with 8 Ba, and corners with 2 Ag and 4 Sn (Sn–O–Sn 180°).", "The formation energy is relative to fcc Ag, bcc Ba, grey Sn and O₂ molecules.", "The starting structure's symmetry leaves electrons in a partly filled degenerate level, so strains that split it were tried too, and led to this state.", "A distortion to a lower symmetry strains the crystal by up to 0.9% and shifts atoms by up to 0.05 Å, which is averaged out in the structure that is given. Before that averaging, Ag has 6 O (2 at 2.02 and 4 at 2.13 Å).", "Any gap is under 0.05 eV, as the valence and conduction bands touch or nearly do.", "With spin–orbit coupling it has no gap, as the valence and conduction bands touch. Without it there is none, as they touch."]}, "run_times": {"relaxation_and_ground_state": ["The learned potential PET-MAD, first guess at the structure, which DFT may not use (20 atoms): 13 s on 4 vCPUs (Intel Xeon).", "r²SCAN single point, 12 runs (20 atoms): from 7 s (5×5×5 k-mesh, light settings) to 28 s (96 k-points, spin-polarised, light settings) on 4 vCPUs (Intel Xeon), summing to 3.6 min.", "r²SCAN single point, 9 runs (spin-polarised): from 7 s (20 atoms, 128 k-points, light settings) to 45 s (80 atoms, 32 k-points, light settings) on 16 vCPUs, summing to 2.4 min.", "r²SCAN relaxation, 5 runs (spin-polarised): from 10 s (20 atoms, 6×6×6 k-mesh, 5 steps) to 77 s (40 atoms, 5×5×5 k-mesh, 7 steps) on 16 vCPUs, summing to 2.8 min.", "r²SCAN single point with band energies, 3 runs (40 atoms, 150 k-points, spin-polarised): from 22 s (bands at 9 k-points) to 65 s (bands at 62 k-points) on 16 vCPUs, summing to 1.9 min.", "r²SCAN single point with density of states (40 atoms, 36 k-points, 288-point k-mesh for the density of states, spin-polarised): 50 s on 16 vCPUs (Intel Xeon).", "r²SCAN+SOC single point with density of states (40 atoms, 36 k-points, 288-point k-mesh for the density of states): 17 min on 16 vCPUs (AMD EPYC).", "r²SCAN+SOC single point with band energies (40 atoms, 36 k-points, bands at 12 k-points): 73 s on 16 vCPUs (Intel Xeon).", "Together these used 7.3 vCPU-hours."]}}